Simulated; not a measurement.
{"formula": "V12PdGe3", "space_group": "Pmmm", "property": "orbital make-up of the electronic states", "method": {"name": "r²SCAN, with Löwdin's projections of the states", "program": "our DFT code", "known_error": "In our tests on 61 crystals, our DFT code and VASP agreed within 0.05 eV on a centre and 1 point on a share nine times in ten, but another choice of orbitals often changes a share by 10 to 60% of itself, and typically moves a centre by 0.1 eV, or by 0.3 for an early metal's d and 0.7 for a metal's p."}, "notes": ["Our DFT code projects the states on free atoms' orbitals, made orthogonal by Löwdin's method, and our own script averages over energy, so counts and shares are approximate.", "A shell's centre is the mean energy of the middle 80% of its filled states, over all its element's atoms, and its marks are the means around their 10% and 90% points. Its count includes its share of the bonds, so a formally empty shell has one too.", "Energies are from the Fermi level, and states are counted down to −12 eV, or −17 for V 3d, Ge 4s and Ge 4p. A shell may have gaps between its marks, so its centre is a mean and needn't be a level. Weight in a distant band can pull a mark far out, and the centre too.", "Densities of states are of both spins, and are converged to about 5%, except beside narrow peaks and in dips. Those at the Fermi level are averaged over about 0.1 eV, so beside a steep edge they take in its tail.", "The rest of the states lies in shells that aren't named, such as most elements' outer s, or in no orbital, as between the atoms. Most metals' empty p shells aren't projected on, so their neighbours' counts and shares take in part of that weight."], "caution": "The crystal's structure or ground state is in some doubt; see the notes after the results.", "values": {"filled_shells": {"V 3d": {"electrons_per_atom": 4.0, "centre_eV": -1.58, "lower_mark_eV": -4.0, "upper_mark_eV": -0.3}, "Pd 4d": {"electrons_per_atom": 9.0, "centre_eV": -4.65, "lower_mark_eV": -5.2, "upper_mark_eV": -3.0}, "Ge 4s": {"electrons_per_atom": 1.3, "centre_eV": -9.71, "lower_mark_eV": -10.4, "upper_mark_eV": -6.9}, "Ge 4p": {"electrons_per_atom": 3.3, "centre_eV": -3.73, "lower_mark_eV": -5.4, "upper_mark_eV": -1.6}}, "states_at_the_fermi_level_per_eV_per_atom": 1.11, "mean_states_per_eV_per_atom_in_ranges_from_the_fermi_level": {"−1.5 to 0 eV": 1.15, "−0.3 to 0 eV": 1.25, "0 to 0.3 eV": 0.98, "0 to 1.5 eV": 0.77}, "shares_at_the_fermi_level_percent": {"V 3d": 86, "Ge 4p": 3, "Pd 4d": 2, "the rest": 9}, "states_at_the_fermi_level_per_eV_per_atom_of_its_element": {"V 3d": 1.26, "Pd 4d": 0.37, "Ge 4s": 0.016, "Ge 4p": 0.16}}, "structure": {"cell": {"a": 4.751, "b": 4.755, "c": 9.487}, "sites": [["V", "2m", 0, 0.2506, 0], ["V", "2n", 0, 0.2496, 0.5], ["V", "2s", 0.5, 0, 0.1202], ["V", "2s", 0.5, 0, 0.3698], ["V", "4x", 0.248, 0.5, 0.2525], ["Pd", "1f", 0.5, 0.5, 0], ["Ge", "1h", 0.5, 0.5, 0.5], ["Ge", "2q", 0, 0, 0.2517]], "relaxed_in": "r²SCAN", "starting_structure": "a calculated one from the Alexandria database"}, "ground_state": {"method": "r²SCAN", "program": "our DFT code", "energy_above_hull_meV_per_atom": 11, "magnetic_order": "antiferromagnetic", "kind_of_order_is_decided_in_this_method": false}, "notes_on_the_results": {"notes": ["Within 1.5 eV of the Fermi level the density of states, per eV and atom and averaged over about 0.1 eV, is highest (1.32) at the lower end of that range. Within 1.5 eV of the Fermi level it is lowest (0.47) at +0.65 eV.", "The remaining notes are on the crystal's structure and ground state.", "The magnetic order is undecided, since the lowest states are too close to rank with confidence. DFT often gives a metal weak moments that the real one lacks, so this one's may not be real."]}, "run_times": {"this_property": ["Our DFT code, r²SCAN single point with density of states (32 atoms, 192 k-points, 784-point k-mesh for the density of states, spin-polarised): 12 min on 16 vCPUs (Intel Xeon)."]}}